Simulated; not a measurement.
{"formula": "Ca(ClO2)2", "space_group": "Ccce", "property": "band gap", "method": {"name": "HSE06, without phonons or spin–orbit coupling, but for the values that name the coupling", "program": "dft"}, "notes": ["HSE06's band edges were sought on its k-mesh, at points where the ground state's bands lie at or near their edges, and where its own levels pointed to a narrower gap. So a place that symmetry doesn't fix is usually taken from those bands, and is only rough.", "Coordinates of k are in the reciprocal axes of the conventional cell."], "structure": {"origin_choice": 2, "cell": {"a": 5.709, "b": 12.113, "c": 5.67}, "sites": [["Ca", "4a", 0, 0.25, 0.25], ["Cl", "8f", 0, 0.5758, 0.25], ["O", "16i", 0.1619, 0.1498, 0.5909]], "relaxed_in": "r²SCAN+rVV10", "starting_structure": "a measured one from the Crystallography Open Database"}, "values": {"band_gap_eV": 4.23, "gap_type": "indirect", "valence_top_at": "near k = (0, 0, 0.22)", "conduction_bottom_at": "zone-boundary point k = (0, 1, 0)", "least_direct_gap_eV": 4.34, "least_direct_gap_at": "zone-boundary point k = (0, 1, 0)", "band_gap_with_spin_orbit_eV": 4.23}, "ground_state": {"method": "r²SCAN+rVV10", "program": "dft", "energy_above_hull_meV_per_atom": 232, "band_gap_eV": 2.84, "magnetic_order": "none"}, "notes_on_the_results": {"notes": ["Spin–orbit coupling doesn't change the gap in r²SCAN on this structure, and so is taken not to change HSE06's.", "The remaining notes are on the crystal's structure and ground state.", "Its volume ends 6% smaller than in the measured structure from which it began. The calculation leaves out thermal and zero-point expansion."], "on_the_method": {"known_error": "In our tests on crystals other than halides to which it gave 4 to 6 eV, HSE06 missed 14 measured band gaps by 0.4 eV on average, nearly always too narrow, and 28 edges of absorption by as much, either way."}}, "run_times": {"this_property": ["HSE06 single point with band energies (14 atoms, 48 k-points, bands at 5 k-points): 16 s on 16 vCPUs (AMD EPYC).", "r²SCAN single point, 2 runs (14 atoms): 9 s (48 k-points) and 11 s (200 k-points) on 4 vCPUs (AMD EPYC).", "r²SCAN single point with band energies, 2 runs (14 atoms, 48 k-points): 8 s (bands at 15 k-points) and 18 s (bands at 59 k-points) on 4 vCPUs (AMD EPYC).", "r²SCAN+SOC single point with band energies (14 atoms, 48 k-points, with a search for the band edges over many further k-points): 14 s on 16 vCPUs (AMD EPYC).", "Together these used 11 vCPU-minutes.", "Of these, the runs added for a study of the band edges with spin–orbit coupling (methods run: r²SCAN, r²SCAN+SOC) used 6.8 vCPU-minutes.", "A calculation may also rest on runs that weren't added for it."]}}